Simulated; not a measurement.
{"series": "Ions by the loss of X from B(OMe)2X, in the gas", "what_changes": "the ligand X", "about": "These values are gathered from the members' own records, and the series may have further members that aren't given here. A pair of members is compared in the methods that have both. The methods disagree on it if two put it in opposite orders, each by more than any stated margin, and it's otherwise too close to tell if one is within that margin. Signs are counted likewise. A percentage is null where the mean size is within the margin. Agreement between methods doesn't show that they're right.", "quantities": [{"quantity": "the threshold at 0 K of dissociative attachment, with the electron on what is lost, in eV", "methods_and_checks": ["A threshold is the least energy that an electron has to bring for the parts at rest, with no barrier or resonance calculated, and a negative one means that the step gives out energy. Single points in PySCF, in a triple-zeta basis with diffuse functions (quadruple zeta for CCSD(T)), on ωB97X-D3(BJ) structures, with a shared spin–orbit shift and, unless the value is vertical, zero-point energy. A member may never have been made. Each ion has the lowest form that any start reached. Other isomers weren't searched for, and may lie lower. Thresholds of attachment aren't checked against measurements."], "members": [{"member": "e⁻ + BH(OMe)2 → B(OMe)2 + H⁻ (X = H)", "ωB97M-V": 3.85, "PBE0-D3(BJ)": 3.77, "r²SCAN-D4": 3.65, "B2GP-PLYP-D3(BJ)": 3.97, "CCSD(T)": 3.85}, {"member": "e⁻ + BMe(OMe)2 → B(OMe)2 + CH3⁻ (X = Me)", "ωB97M-V": 4.54, "PBE0-D3(BJ)": 4.44, "r²SCAN-D4": 4.3, "B2GP-PLYP-D3(BJ)": 4.45, "CCSD(T)": 4.45}, {"member": "e⁻ + B(OMe)3 → B(OMe)2 + OCH3⁻ (X = OMe, methoxo)", "ωB97M-V": 4.33, "PBE0-D3(BJ)": 4.11, "r²SCAN-D4": 4.01, "B2GP-PLYP-D3(BJ)": 4.22, "CCSD(T)": 4.29}], "agreement": {"margin": 0.05, "all methods": {"on_each_member's_sign": {"agree": 3, "disagree": 0}, "on_each_pair's_order": {"agree": 3, "disagree": 0}}, "PBE0-D3(BJ) against ωB97M-V": {"on_each_member's_sign": {"agree": 3, "disagree": 0}, "on_each_pair's_order": {"agree": 3, "disagree": 0}, "mean_difference": -0.133, "mean_absolute_difference_as_percent_of_the_mean_size": 3.1, "mean_absolute_difference_in_changes_between_members_as_percent_of_their_mean_size": 20.3}, "r²SCAN-D4 against ωB97M-V": {"on_each_member's_sign": {"agree": 3, "disagree": 0}, "on_each_pair's_order": {"agree": 3, "disagree": 0}, "mean_difference": -0.253, "mean_absolute_difference_as_percent_of_the_mean_size": 6.0, "mean_absolute_difference_in_changes_between_members_as_percent_of_their_mean_size": 17.4}, "B2GP-PLYP-D3(BJ) against ωB97M-V": {"on_each_member's_sign": {"agree": 3, "disagree": 0}, "on_each_pair's_order": {"agree": 3, "disagree": 0}, "mean_difference": -0.0267, "mean_absolute_difference_as_percent_of_the_mean_size": 2.5, "mean_absolute_difference_in_changes_between_members_as_percent_of_their_mean_size": 33.3}, "CCSD(T) against ωB97M-V": {"on_each_member's_sign": {"agree": 3, "disagree": 0}, "on_each_pair's_order": {"agree": 3, "disagree": 0}, "mean_difference": -0.0433, "mean_absolute_difference_as_percent_of_the_mean_size": 1.0, "mean_absolute_difference_in_changes_between_members_as_percent_of_their_mean_size": 13.0}}}, {"quantity": "the threshold at 0 K of dissociative ionisation, in eV", "methods_and_checks": ["A threshold is the least energy that an electron has to bring for the parts at rest, with no barrier or resonance calculated, and a negative one means that the step gives out energy. Single points in PySCF, in a triple-zeta basis with diffuse functions (quadruple zeta for CCSD(T)), on ωB97X-D3(BJ) structures, with a shared spin–orbit shift and, unless the value is vertical, zero-point energy. A member may never have been made. Each ion has the lowest form that any start reached. Other isomers weren't searched for, and may lie lower. The check that follows covers only the members that are marked as within it. On 16 measured thresholds of dissociative ionisation (of halomethanes, three hydrides and three carbonyls), ωB97M-V is off by a mean of 0.25 eV (2.1%), which passes the limit of 3% that was set beforehand, as do its trends."], "members": [{"member": "e⁻ + BH(OMe)2 → B(OMe)2⁺ + H + 2 e⁻ (X = H)", "ωB97M-V": 10.49, "PBE0-D3(BJ)": 10.47, "r²SCAN-D4": 10.52, "B2GP-PLYP-D3(BJ)": 10.41, "CCSD(T)": 10.6}, {"member": "e⁻ + BMe(OMe)2 → B(OMe)2⁺ + CH3 + 2 e⁻ (X = Me)", "ωB97M-V": 10.47, "PBE0-D3(BJ)": 10.48, "r²SCAN-D4": 10.36, "B2GP-PLYP-D3(BJ)": 10.33, "CCSD(T)": 10.54}, {"member": "e⁻ + B(OMe)3 → B(OMe)2⁺ + OCH3 + 2 e⁻ (X = OMe, methoxo)", "ωB97M-V": 11.66, "PBE0-D3(BJ)": 11.6, "r²SCAN-D4": 11.59, "B2GP-PLYP-D3(BJ)": 11.65, "CCSD(T)": 11.86}], "agreement": {"margin": 0.05, "all methods": {"on_each_member's_sign": {"agree": 3, "disagree": 0}, "on_each_pair's_order": {"agree": 2, "disagree": 0, "too_close_to_tell": 1}}, "PBE0-D3(BJ) against ωB97M-V": {"on_each_member's_sign": {"agree": 3, "disagree": 0}, "on_each_pair's_order": {"agree": 2, "disagree": 0, "too_close_to_tell": 1}, "mean_difference": -0.0233, "mean_absolute_difference_as_percent_of_the_mean_size": 0.3, "mean_absolute_difference_in_changes_between_members_as_percent_of_their_mean_size": 5.9}, "r²SCAN-D4 against ωB97M-V": {"on_each_member's_sign": {"agree": 3, "disagree": 0}, "on_each_pair's_order": {"agree": 2, "disagree": 0, "too_close_to_tell": 1}, "mean_difference": -0.05, "mean_absolute_difference_as_percent_of_the_mean_size": 0.6, "mean_absolute_difference_in_changes_between_members_as_percent_of_their_mean_size": 11.8}, "B2GP-PLYP-D3(BJ) against ωB97M-V": {"on_each_member's_sign": {"agree": 3, "disagree": 0}, "on_each_pair's_order": {"agree": 2, "disagree": 0, "too_close_to_tell": 1}, "mean_difference": -0.0767, "mean_absolute_difference_as_percent_of_the_mean_size": 0.7, "mean_absolute_difference_in_changes_between_members_as_percent_of_their_mean_size": 10.9}, "CCSD(T) against ωB97M-V": {"on_each_member's_sign": {"agree": 3, "disagree": 0}, "on_each_pair's_order": {"agree": 2, "disagree": 0, "too_close_to_tell": 1}, "mean_difference": 0.127, "mean_absolute_difference_as_percent_of_the_mean_size": 1.2, "mean_absolute_difference_in_changes_between_members_as_percent_of_their_mean_size": 10.9}}}, {"quantity": "the threshold at 0 K of dissociative attachment, with the electron on what remains, in eV", "methods_and_checks": ["A threshold is the least energy that an electron has to bring for the parts at rest, with no barrier or resonance calculated, and a negative one means that the step gives out energy. Single points in PySCF, in a triple-zeta basis with diffuse functions (quadruple zeta for CCSD(T)), on ωB97X-D3(BJ) structures, with a shared spin–orbit shift and, unless the value is vertical, zero-point energy. A member may never have been made. Each ion has the lowest form that any start reached. Other isomers weren't searched for, and may lie lower. Thresholds of attachment aren't checked against measurements."], "members": [{"member": "e⁻ + BH(OMe)2 → B(OMe)2⁻ + H (X = H)", "ωB97M-V": 4.07, "PBE0-D3(BJ)": 4.04, "r²SCAN-D4": 4.06, "B2GP-PLYP-D3(BJ)": 4.14, "CCSD(T)": 4.06}, {"member": "e⁻ + BMe(OMe)2 → B(OMe)2⁻ + CH3 (X = Me)", "ωB97M-V": 4.05, "PBE0-D3(BJ)": 4.06, "r²SCAN-D4": 3.9, "B2GP-PLYP-D3(BJ)": 4.06, "CCSD(T)": 3.99}, {"member": "e⁻ + B(OMe)3 → B(OMe)2⁻ + OCH3 (X = OMe, methoxo)", "ωB97M-V": 5.25, "PBE0-D3(BJ)": 5.17, "r²SCAN-D4": 5.13, "B2GP-PLYP-D3(BJ)": 5.38, "CCSD(T)": 5.31}], "agreement": {"margin": 0.05, "all methods": {"on_each_member's_sign": {"agree": 3, "disagree": 0}, "on_each_pair's_order": {"agree": 2, "disagree": 0, "too_close_to_tell": 1}}, "PBE0-D3(BJ) against ωB97M-V": {"on_each_member's_sign": {"agree": 3, "disagree": 0}, "on_each_pair's_order": {"agree": 2, "disagree": 0, "too_close_to_tell": 1}, "mean_difference": -0.0333, "mean_absolute_difference_as_percent_of_the_mean_size": 0.9, "mean_absolute_difference_in_changes_between_members_as_percent_of_their_mean_size": 7.5}, "r²SCAN-D4 against ωB97M-V": {"on_each_member's_sign": {"agree": 3, "disagree": 0}, "on_each_pair's_order": {"agree": 2, "disagree": 0, "too_close_to_tell": 1}, "mean_difference": -0.0933, "mean_absolute_difference_as_percent_of_the_mean_size": 2.1, "mean_absolute_difference_in_changes_between_members_as_percent_of_their_mean_size": 11.7}, "B2GP-PLYP-D3(BJ) against ωB97M-V": {"on_each_member's_sign": {"agree": 3, "disagree": 0}, "on_each_pair's_order": {"agree": 2, "disagree": 0, "too_close_to_tell": 1}, "mean_difference": 0.07, "mean_absolute_difference_as_percent_of_the_mean_size": 1.6, "mean_absolute_difference_in_changes_between_members_as_percent_of_their_mean_size": 10.0}, "CCSD(T) against ωB97M-V": {"on_each_member's_sign": {"agree": 3, "disagree": 0}, "on_each_pair's_order": {"agree": 2, "disagree": 0, "too_close_to_tell": 1}, "mean_difference": -0.00333, "mean_absolute_difference_as_percent_of_the_mean_size": 1.0, "mean_absolute_difference_in_changes_between_members_as_percent_of_their_mean_size": 10.0}}}]}